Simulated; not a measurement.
{"formula": "Ba10SrCa6", "space_group": "C2/m", "property": "magnetic ground state among collinear orders", "method": {"name": "r²SCAN", "program": "dft", "known_error": "On metals with no moment on V to Ni or in an f shell in our tests, it told rightly whether a magnet has a net moment or is an antiferromagnet in 4 of 7, gave moments to 7 of 18 that have no magnetic order, and made weak magnets' moments several times too large. Its competing phases and elements may have used any of our builds. Put on one zero, their energies agreed within 0.13 meV per atom in nine of ten, but about one magnetic run in fifty ended in another state."}, "notes": ["The moments are spins alone, and a site's is that within a sphere whose radius is about 0.4 of its atom's shortest bond.", "A label such as Ba2 counts that element's sites, in the structure's order."], "caution": "Some of these results are doubtful; see the notes after them.", "values": {"magnetic_order": "antiferromagnetic", "kind_of_order_is_decided_in_this_method": true, "net_moment_μB_per_formula_unit": 0.0}, "structure": {"cell": {"a": 11.521, "b": 20.741, "c": 8.324, "beta": 92.37}, "sites": [["Ba", "4g", 0, 0.3355, 0], ["Ba", "4h", 0, 0.3305, 0.5], ["Ba", "4i", 0.3046, 0, 0.3326], ["Ba", "8j", 0.1518, 0.149, 0.6659], ["Sr", "2a", 0, 0, 0], ["Ca", "4i", 0.3563, 0, 0.8409], ["Ca", "8j", 0.1726, 0.1762, 0.1551]], "relaxed_in": "r²SCAN", "starting_structure": "a calculated one from the Alexandria database"}, "ground_state": {"method": "r²SCAN", "program": "dft", "energy_above_hull_meV_per_atom": 51}, "notes_on_the_results": {"notes": ["By their coarse meshes of k-points, the list's energies can be several meV off.", "The crystal's relaxation began in space group P-31m with 17 atoms in the primitive cell, and didn't keep that symmetry.", "Spins are opposed in all of the Ba2–Ba4 pairs at 4.32 Å and in all at 4.35 Å. DFT often gives a metal weak moments that the real one lacks, so this one's may not be real.", "This is the lowest state found from ten collinear starts. The list's distances and energies, per magnetic atom, are from rougher runs with fewer k-points, on the structure relaxed from parallel spins. With the two compared states relaxed and with the full k-points, this state lies 19.7 meV per magnetic atom below parallel spins. The list leaves out further states, from −12.2 up. The atoms that count as magnetic here are 3/5 of the Ba."]}}